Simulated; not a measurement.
{"formula": "Sr2ZnTe3", "space_group": "Pnma", "property": "Bader charges", "method": {"name": "r²SCAN+rVV10, with Bader's analysis of the density", "program": "our DFT code", "known_error": "In our tests on over 100 crystals, our DFT code's and VASP's mean charges of an element differed by 0.01 e in the median, and by about 0.3 e at most, in perchlorates, where our DFT code's match a calculation with all the electrons."}, "notes": ["Sites are numbered by element in the order of the structure's list, and are given only where an element's atoms differ by 0.05 e or more.", "A Bader charge is not an oxidation state: in a salt it's usually smaller, and in an alloy it also counts how the atoms share the space.", "Our own script averages the atoms' charges, and gives any maximum of the density on a bond between two like atoms of a non-metal or metalloid to those atoms.", "The values leave out spin–orbit coupling.", "The remaining notes are on the crystal's structure and ground state.", "The gap in r²SCAN+rVV10 is typically 20 to 30% too narrow, by our tests.", "With spin–orbit coupling a gap in r²SCAN+rVV10 is usually too narrow, so it needn't be nearer the real one than the gap without."], "caution": "The crystal's structure or ground state is in some doubt; see the notes after the results.", "structure": {"cell": {"a": 9.465, "b": 4.485, "c": 18.322}, "sites": [["Sr", "4c", 0.0751, 0.25, 0.2132], ["Sr", "4c", 0.2523, 0.25, 0.9608], ["Zn", "4c", 0.1364, 0.25, 0.6366], ["Te", "4c", 0.005, 0.25, 0.4005], ["Te", "4c", 0.1905, 0.25, 0.7781], ["Te", "4c", 0.3823, 0.25, 0.5702]], "relaxed_in": "r²SCAN+rVV10", "starting_structure": "a calculated one from the Alexandria database"}, "values": {"mean_charges_e": {"Sr": 1.5, "Zn": 0.56, "Te": -1.18}, "charges_of_unlike_sites_e": {"Te1": -1.09, "Te2": -1.25, "Te3": -1.22}, "mean_basin_volumes_Å3": {"Sr": 20.8, "Zn": 16.1, "Te": 45.6}}, "ground_state": {"method": "r²SCAN+rVV10", "program": "our DFT code", "energy_above_hull_meV_per_atom": 68, "magnetic_order": "none"}, "notes_on_the_results": {"notes": ["The remaining notes are on the crystal's structure and ground state.", "The ground state's band edges weren't searched for again with spin–orbit coupling, so its gap with that may be too wide."]}, "run_times": {"this_property": ["Our DFT code, r²SCAN+rVV10 single point with Bader charges (24 atoms, 60 k-points): 28 s on 16 vCPUs (AMD EPYC)."]}}